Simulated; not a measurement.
{"title": "Ni dissolved in TiC", "series": ["Guests in TiC, between the sites", "Guests in TiC, on the C site", "Guests in TiC, on the Ti site", "Ni in conducting carbides, between the sites", "Ni in conducting carbides, on a metal's site", "Ni in conducting carbides, on a non-metal's site"], "method": "Plane-wave PAW DFT in our DFT code, in a neutral periodic cell of the ideal crystal, of fixed size, at 0 K, with no zero-point energy or spin–orbit coupling. The learned potential PET-OMat-S 1.0 proposed starting structures, and gives none of the values. r²SCAN relaxed them with quicker settings: a 2×2×2 k-mesh, a smearing of 0.2 eV, coarser grids, larger cores for a host's late metals, and plane waves that fade out around 390 eV. r²SCAN's energies are single points at those structures, on a 6×6×6 mesh (interpolated from a coarser one) with that cutoff at 510 eV and a search for lower electronic and magnetic states, and are extrapolated from a smearing of 0.1 eV to none. PBEsol, RPBE and optB86b-vdW gave single points on the coarse mesh, with spin only where r²SCAN has moments and with those structures stretched to each one's own lattice, and take r²SCAN's correction for the mesh.", "definitions": "A solution energy is that of putting one guest atom in the crystal, and is positive where that costs energy. The guest comes from face-centred cubic Ni, whose atoms' moments, in μB, are 0.7 in r²SCAN, 0.6 in PBEsol, 0.7 in RPBE and 0.6 in optB86b-vdW. A removed host atom goes to a reservoir at either of two limits. Each is where the host meets that pure element (hexagonal close-packed Ti; diamond) or, if that comes first, where the other element's vacancies cost nothing. Each method has its own limits, which are named as in r²SCAN. These are outer bounds, which ignore antisites, the host's other compounds and any that the guest would form. A relaxation volume is by how much the defect would swell a free crystal, from the cell's pressure. The strain energy is roughly what that swelling would take off the solution energy, and hasn't been taken off. A route's highest saddle includes the making of any vacancy, and so is its activation energy in equilibrium, along its easiest direction. Routes and sites that aren't listed aren't compared, and may be lower.", "known_errors": "These solution energies haven't been checked against measurements. Interstitials' barriers in compounds haven't been checked against measurements. In compounds, activation energies were on average 51% off the measured ones, and 9 of 10 were too high. That misses our mark for the values. In tests, a final mesh 1.6 times as dense moved 9 solution energies by 0.03 eV on average (0.9% of their size, and 0.06 eV at most). Cells of twice the size moved 15 solution energies by 0.05 eV on average (1.4% of their size, and 0.19 eV at most). VASP in our DFT code's place moved 9 solution energies by 0.01 eV on average (0.3% of their size, and 0.03 eV at most).", "host": {"name": "TiC", "structure": "rock salt", "space_group": "Fm-3m (225)", "r²SCAN lattice constants, Å": [4.328, 4.328, 4.328], "r²SCAN bulk modulus, GPa": 263, "supercell": "128 sites, at least 12.24 Å from their images", "formation energy, eV per atom": {"r²SCAN": -1.04, "PBEsol": -0.93, "RPBE": -0.88, "optB86b-vdW": -0.97}, "r²SCAN mean Bader charges, e": {"Ti": 1.79, "C": -1.79}, "r²SCAN chemical potentials, in eV from the pure elements'": {"Ti-rich (where C vacancies cost nothing)": {"Ti": -1.29, "C": -0.8}, "C-rich": {"Ti": -2.09, "C": 0.0}}}, "sites": {"on the Ti site": {"solution energy, eV": {"against pure Ti": {"r²SCAN": 4.93, "PBEsol": 4.8, "RPBE": 4.62, "optB86b-vdW": 4.77}, "Ti-rich (where C vacancies cost nothing)": {"r²SCAN": 3.64, "PBEsol": 3.61, "RPBE": 3.35, "optB86b-vdW": 3.7}, "C-rich": {"r²SCAN": 2.84, "PBEsol": 2.95, "RPBE": 2.85, "optB86b-vdW": 2.83}}, "agreement": "r²SCAN, PBEsol, RPBE and optB86b-vdW put its value against pure Ti from 4.62 to 4.93 eV, a spread of 6% of r²SCAN's value.", "in r²SCAN": {"guest's nearest atoms' distances, Å": {"C": [2.13, 2.13, 2.13, 2.13, 2.13, 2.13]}, "guest's Bader charge, e": 0.79, "guest's Bader volume, Å³": 8.8, "guest's moment, μB": 0.0, "relaxation volume, Å³": -3.0, "those distances in the perfect crystal, Å": {"C": [2.16, 2.16, 2.16, 2.16, 2.16, 2.16]}, "guest's distance from the site, Å": 0.0, "largest move of a host atom, Å": 0.03, "strain energy of the fixed cell, eV": 0.01, "atoms around the guest (x y z from it, Å)": "C -2.13 0.00 0.00; C 0.00 -2.13 0.00; C 0.00 0.00 -2.13; C 0.00 2.13 0.00; C 0.00 0.00 2.13; C 2.13 0.00 0.00; Ti 0.00 2.15 -2.15; Ti -2.15 0.00 -2.15; Ti -2.15 2.15 0.00; Ti -2.15 0.00 2.15; Ti -2.15 -2.15 0.00; Ti 2.15 0.00 -2.15; Ti 2.15 -2.15 0.00; Ti 2.15 2.15 0.00; Ti 0.00 -2.15 2.15; Ti 0.00 -2.15 -2.15; Ti 0.00 2.15 2.15; Ti 2.15 0.00 2.15"}}, "on the C site": {"solution energy, eV": {"against pure C": {"r²SCAN": 3.71, "PBEsol": 3.46, "RPBE": 3.33, "optB86b-vdW": 3.42}, "Ti-rich (where C vacancies cost nothing)": {"r²SCAN": 2.91, "PBEsol": 2.79, "RPBE": 2.83, "optB86b-vdW": 2.56}, "C-rich": {"r²SCAN": 3.71, "PBEsol": 3.46, "RPBE": 3.33, "optB86b-vdW": 3.42}}, "agreement": "r²SCAN, PBEsol, RPBE and optB86b-vdW put its value against pure C from 3.33 to 3.71 eV, a spread of 10% of r²SCAN's value.", "in r²SCAN": {"guest's nearest atoms' distances, Å": {"Ti": [2.32, 2.32, 2.33, 2.33, 2.33, 2.34]}, "guest's Bader charge, e": -0.89, "guest's Bader volume, Å³": 14.3, "guest's moment, μB": 0.0, "relaxation volume, Å³": 8.7, "those distances in the perfect crystal, Å": {"Ti": [2.16, 2.16, 2.16, 2.16, 2.16, 2.16]}, "guest's distance from the site, Å": 0.01, "largest move of a host atom, Å": 0.17, "strain energy of the fixed cell, eV": 0.05, "atoms around the guest (x y z from it, Å)": "Ti 0.01 0.00 -2.32; Ti -2.32 0.00 0.01; Ti 0.01 -2.33 0.01; Ti 0.01 2.33 0.01; Ti 2.33 0.00 0.01; Ti 0.01 0.00 2.34; C -2.16 0.00 -2.15; C 0.01 -2.16 -2.15; C -2.16 -2.16 0.01; C 0.01 2.17 -2.16; C -2.16 2.17 0.01; C 2.18 0.00 -2.16; C -2.16 0.00 2.18; C 2.18 -2.17 0.01; C 2.17 2.17 0.01; C 0.01 -2.17 2.18; C 0.01 2.17 2.18; C 2.18 0.00 2.18"}}, "added, as an interstitial": {"solution energy, eV": {"r²SCAN": 4.93, "PBEsol": 5.06, "RPBE": 4.9, "optB86b-vdW": 5.04}, "agreement": "r²SCAN, PBEsol, RPBE and optB86b-vdW put it from 4.90 to 5.06 eV, a spread of 3% of r²SCAN's value.", "in r²SCAN": {"form": "The guest lies off the sites, 1.87 Å from the nearest.", "guest's nearest atoms' distances, Å": {"C": [1.92, 1.92, 1.92, 1.92], "Ti": [2.16, 2.16, 2.16, 2.16]}, "guest's Bader charge, e": 0.08, "guest's Bader volume, Å³": 8.2, "guest's moment, μB": 0.0, "relaxation volume, Å³": 16.3, "atoms around the guest (x y z from it, Å)": "C -1.11 -1.11 -1.11; C -1.11 1.11 1.11; C 1.11 1.11 -1.11; C 1.11 -1.11 1.11; Ti -1.25 1.25 -1.25; Ti -1.25 -1.25 1.25; Ti 1.25 -1.25 -1.25; Ti 1.25 1.25 1.25", "strain energy of the fixed cell, eV": 0.17}}}, "compared": {"Ti-rich (where C vacancies cost nothing)": {"lowest of these sites": {"r²SCAN": "C site", "PBEsol": "C site", "RPBE": "C site", "optB86b-vdW": "C site"}, "each route's highest saddle over the guest on its lowest site, or in a pair with a vacancy where that lies lower, eV": {"as an interstitial": {"r²SCAN": 3.79, "PBEsol": 3.88, "RPBE": 3.63, "optB86b-vdW": 3.95}, "by C vacancies": {"r²SCAN": 2.35, "PBEsol": 2.23, "RPBE": 2.06, "optB86b-vdW": 2.23}}, "such a pair's depth under the lowest site, with its vacancy paid for and with no clusters, eV": {"on C sites": {"r²SCAN": 0.21, "PBEsol": 0.15, "RPBE": 0.14, "optB86b-vdW": 0.05}}, "lowest of these routes": {"r²SCAN": "by C vacancies", "PBEsol": "by C vacancies", "RPBE": "by C vacancies", "optB86b-vdW": "by C vacancies"}}, "C-rich": {"lowest of these sites": {"r²SCAN": "Ti site", "PBEsol": "Ti site", "RPBE": "Ti site", "optB86b-vdW": "Ti site"}, "each route's highest saddle over the guest on its lowest site, eV": {"as an interstitial": {"r²SCAN": 3.66, "PBEsol": 3.58, "RPBE": 3.47, "optB86b-vdW": 3.63}, "by C vacancies": {"r²SCAN": 3.82, "PBEsol": 3.27, "RPBE": 2.9, "optB86b-vdW": 3.63}}, "lowest of these routes": {"r²SCAN": "as an interstitial", "PBEsol": "by C vacancies", "RPBE": "by C vacancies", "optB86b-vdW": "by C vacancies"}}}, "run_times": ["r²SCAN relaxation of the perfect supercell, in our DFT code (128 atoms): 61 s on 16 vCPUs (AMD EPYC).", "r²SCAN single points at the full cutoff, on the fine mesh with a search for lower electronic states, and on the coarse mesh, in our DFT code, 5 runs (128 to 129 atoms): 470 to 583 s each on 32 vCPUs (AMD EPYC).", "single points in PBEsol, RPBE, optB86b-vdW, in our DFT code, 4 runs (128 to 129 atoms): 101 to 392 s each on 8 vCPUs (AMD EPYC).", "relaxations of a reference crystal or molecule in each functional, in our DFT code, 8 runs (1 to 8 atoms): 5 to 18 s each on 8 vCPUs (AMD EPYC).", "a search for single sites' forms with the learned potential PET-OMat-S 1.0, which only proposes structures, 2 runs (128 atoms): 79 to 90 s each on 4 vCPUs (AMD EPYC, Intel Xeon).", "r²SCAN relaxations of one site, in our DFT code, 2 runs (128 atoms): 220 to 320 s each on 8 vCPUs (AMD EPYC).", "a search for forms and paths with the learned potential PET-OMat-S 1.0, which only proposes structures (129 atoms): 894 s on 8 vCPUs (AMD EPYC).", "a stretch of the search for the lowest path, which is many r²SCAN relaxations and elastic bands, in our DFT code (129 atoms): 1,147 s on 16 vCPUs (AMD EPYC).", "single points in HSE06, in our DFT code (129 atoms): 54 s on one H200."]}